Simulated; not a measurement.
{"formula": "SrZnTeO5", "space_group": "C2/c", "property": "Seebeck coefficient against doping and temperature", "of": {"carriers": "electrons"}, "method": {"name": "Boltzmann equation at a constant relaxation time, on r²SCAN's bands with spin–orbit coupling", "program": "The DFT code and BoltzTraP2 26.3.1", "known_error": "In our only tests with gaps over 1 eV in r²SCAN, on three oxides and TiCoSb, whose gaps reach 2.2 eV, it fell short of all 14 measured coefficients, typically by a third."}, "notes": ["BoltzTraP2 interpolated the bands from 247 k-points that symmetry leaves distinct, and misses further points near the edges by about 1 meV.", "Each mass is that of one parabolic band with as many electrons and the same conductivity or Seebeck coefficient.", "The values without an axis are for grains of all orientations side by side. In so low a symmetry the axes are the conductivity's principal ones, which are found anew at each doping and temperature.", "While one sign of carrier conducts, the coefficient depends on how the relaxation time changes with energy, and not on its length. The second set of values has scattering in proportion to the density of states, which in doped crystals missed measurements by more, nearly always falling short, and sometimes had the wrong sign.", "The highest power factor is sought among the dopings of 10¹⁷ to 10²¹ per cm³ that give the coefficient the carriers' own sign, and leave the Fermi level within 0.5 eV of the gap.", "Doping only moves the Fermi level in the static crystal's bands, which is crude at 10²¹ per cm³. Phonon drag and polarons are left out, and whether the crystal can be so doped or so heated isn't calculated.", "The remaining notes are on the crystal's structure and ground state.", "The gap of an oxide of Zn, Cd, In or tetravalent Sn in r²SCAN is often half the real one."], "caution": "Some of these results are doubtful; see the notes after them.", "structure": {"cell": {"a": 6.773, "b": 9.397, "c": 7.418, "beta": 113.18}, "sites": [["Sr", "4e", 0, 0.334, 0.25], ["Zn", "4e", 0, 0.6911, 0.25], ["Te", "4a", 0, 0, 0], ["O", "4e", 0, 0.0655, 0.25], ["O", "8f", 0.094, 0.1902, 0.586], ["O", "8f", 0.206, 0.4464, 0.9222]], "relaxed_in": "r²SCAN", "starting_structure": "a calculated one from the Alexandria database"}, "values": {"net_doping_per_cm3": [1e+18, 1e+19, 1e+20, 1e+21], "seebeck_coefficient_microvolt_per_K": {"300 K": [-364, -178, -52, null], "600 K": [-455, -261, -99, null], "900 K": [-509, -314, -138, null]}, "seebeck_coefficient_with_scattering_by_density_of_states_microvolt_per_K": {"300 K": [-313, -136, -29, null], "600 K": [-403, -212, -61, null], "900 K": [-455, -260, -91, null]}, "seebeck_coefficient_by_axis_microvolt_per_K": {"best conducting": {"300 K": [-364, -178, -52, null], "600 K": [-455, -261, -99, null], "900 K": [-509, -313, -137, null]}, "second": {"300 K": [-364, -178, -52, null], "600 K": [-454, -261, -99, null], "900 K": [-509, -313, -137, null]}, "third": {"300 K": [-364, -178, -52, null], "600 K": [-455, -262, -100, null], "900 K": [-510, -314, -139, null]}}, "conductivity_over_relaxation_time_1e18_per_ohm_m_s": {"300 K": [0.075, 0.74, 6.7, null], "600 K": [0.072, 0.71, 6.6, null], "900 K": [0.068, 0.68, 6.4, null]}, "conductivity_over_relaxation_time_by_axis_1e18_per_ohm_m_s": {"best conducting": {"300 K": [0.077, 0.76, 6.9, null], "600 K": [0.074, 0.73, 6.8, null], "900 K": [0.07, 0.7, 6.5, null]}, "second": {"300 K": [0.077, 0.76, 6.9, null], "600 K": [0.074, 0.73, 6.7, null], "900 K": [0.07, 0.69, 6.5, null]}, "third": {"300 K": [0.071, 0.7, 6.4, null], "600 K": [0.067, 0.67, 6.2, null], "900 K": [0.065, 0.64, 6.0, null]}}, "fermi_level_above_the_conduction_band_bottom_eV": {"300 K": [-0.04, 0.03, 0.2, null], "600 K": [-0.14, -0.02, 0.19, null], "900 K": [-0.27, -0.08, 0.17, null]}, "conductivity_mass_in_electron_masses": {"300 K": [0.38, 0.38, 0.42, null], "600 K": [0.39, 0.4, 0.43, null], "900 K": [0.41, 0.42, 0.44, null]}, "seebeck_mass_in_electron_masses": {"300 K": [0.36, 0.37, 0.38, null], "600 K": [0.37, 0.37, 0.38, null], "900 K": [0.38, 0.38, 0.39, null]}, "highest_power_factor_over_relaxation_time_1e10_W_per_m_K2_s": {"300 K": 2.5, "600 K": 6.8, "900 K": 12}, "doping_at_that_power_factor_per_cm3": {"300 K": 2e+19, "600 K": 6e+19, "900 K": 1e+20}, "seebeck_coefficient_at_that_power_factor_microvolt_per_K": {"300 K": -132, "600 K": -133, "900 K": -138}, "gap_of_these_bands_eV": 2.5}, "ground_state": {"method": "r²SCAN", "program": "dft", "energy_above_hull_meV_per_atom": 5, "magnetic_order": "none"}, "notes_on_the_results": {"notes": ["The bands have a gap of 2.50 eV, against a gap of 2.50 eV without spin–orbit coupling.", "Within 0.3 eV of their bottom, the conduction bands have minima at Γ (one valley).", "A null Seebeck coefficient at one doping is where the Fermi level would lie over 0.5 eV beyond the gap, which wasn't calculated."]}, "run_times": {"this_property": ["r²SCAN+SOC single point with band energies, 3 runs (16 atoms, 45 k-points): from 19 s (bands at 41 k-points) to 48 s (bands at 180 k-points) on 16 vCPUs (AMD EPYC), summing to 88 s.", "BoltzTraP2, band interpolation and Boltzmann transport (16 atoms, 12 bands, 247 irreducible k-points): 6 s on 4 vCPUs (AMD EPYC).", "BoltzTraP2, band interpolation and search for valleys (16 atoms, 12 bands, 247 irreducible k-points): 3 s on 4 vCPUs (AMD EPYC).", "Together these used 24 vCPU-minutes."]}}